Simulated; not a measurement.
{"material": "Rh(111) on PbO(001) (litharge structure)", "family": "metal films on oxides and halides", "design": {"metal": "Rh(111)", "substrate": "PbO(001)"}, "interface": "Rh(111) on PbO(001) (litharge structure)", "metal_structure": "fcc", "model": "A clean film on a clean face, at 0 K. It is strained to a common cell with at least six of its atoms to a layer, and never to a smaller one or a multiple of that, even where the two lattices match, so it usually meets the face at many different sites. The work of adhesion is the work to part them, or twice the metal's surface energy if that is less. The contact angle follows from it by the Young–Dupré equation.", "method": "r²SCAN+rVV10 with PAW at 450 eV, in the DFT code. The learned potential PET-MAD searched for the face's reconstruction and the film's placing, and DFT relaxed the lowest that it found, with the ceramic's lower half held and the film's outer layers rigid. There is no dipole correction. Each material's crystal and surface energy, and an insulator's band edges, were calculated once beforehand, and aren't among this design's timed runs.", "check_against_measurements": {"summary": "The work of adhesion was compared with published wetting, mostly read at second hand (Harding 1970, Ogino 1973, Li 1992, Gladkikh 2015, and others). Nearly all is of liquid drops, whose works were divided by 0.78, the median ratio of the liquids' measured tensions to the calculated surface energies. On 46 pairs, changes were 0.73 J/m² off, against 0.84 for predicting none, but changes of substrate alone were no better than predicting none, and Fe, Co and Ni on silica came out about 1 J/m² too low. So the least change is supported only for a change of metal. A single contact angle, fitted to all pairs, does better, at 0.60. Pairs that reacted in the laboratory were left out, though some are allowed here, such as Ti on MgO. The angle was not scored, and the height and the barrier are unchecked. Three pairs that were found later, on Y₂O₃ and BaTiO₃, were missed by 0.4 to 0.6 J/m², and leave those figures nearly as they are. Only 16 of the listed crystals were compared, so the rest are unchecked, as are films of Sb, Bi and compounds.", "properties": {"work of adhesion": {"bar": "missed, with an error in a change of 0.73 J/m² where at most 0.45 was allowed, and 73% of signs right where 80% were needed", "least_change_taken_as_resolved": "0.8 J/m²"}}, "failed": {"a work of adhesion's change between two substrates": "an error in a change of 0.68 J/m², against a bar of 0.45 and 0.60 for predicting no change"}}, "warnings": ["A barrier below about 1 eV may be no barrier at all, since r²SCAN's Fermi level stops near its own conduction edge, which lies up to 0.8 eV below HSE06's.", "There is no spin–orbit coupling, which weakens the bonds of metallic bismuth, and lowers the conduction edge of a compound of lead or bismuth."], "work_of_adhesion_J_per_m2": 1.25, "work_to_part_J_per_m2": 1.25, "work_to_part_before_sides_relax_J_per_m2": 1.28, "work_to_part_by_PET_MAD_J_per_m2": 0.85, "given_back_as_sides_relax_J_per_m2": {"film": 0.01, "ceramic": 0.02}, "contact_angle_degrees": 122, "metal_surface_energy_J_per_m2": 2.67, "ceramic_surface_energy_mean_of_both_faces_J_per_m2": 0.19, "first_layer_above_highest_ceramic_atom_angstrom": 2.44, "first_layer_to_nearest_ceramic_atom": {"Rh–Pb": {"least_angstrom": 2.6, "mean_angstrom": 2.96, "film_atoms": 15, "film_atoms_near_the_least": 8, "near_means_within_angstrom": 0.35}, "Rh–O": {"least_angstrom": 3.64, "mean_angstrom": 3.85, "film_atoms": 15, "film_atoms_near_the_least": 12, "near_means_within_angstrom": 0.35}}, "in_the_top_angstrom_of_a_cell_of_the_bare_face": "1 Pb", "area_angstrom2": 95.0, "film_principal_strains": [0.0291, -0.0097], "angle_as_laid_between_film_shortest_in_plane_bond_and_face_shortest_repeat_degrees": 0.0, "k_mesh": [4, 2, 1], "electron_barrier_with_HSE06_edges_eV": 0.82, "ceramic_HSE06_gap_on_its_mesh_eV": 1.89, "barrier_range_over_the_middle_atoms_eV": 0.22, "barrier_definition": "The bulk's HSE06 conduction edge, lined up on the electrostatic potential at the slab's middle atoms, less the slab's r²SCAN+rVV10 Fermi level. The range is the span of those atoms' line-ups. That span is between single sites of a thin, relaxed slab, and isn't the mean's error. In 173 test designs the innermost atoms alone moved the mean by at most about 0.25 eV.", "bulk_HSE06_and_r2SCAN_edges_seconds_on_16_CPUs": 52, "crystals": ["PbO is indexed in P4/nmm, with a = 3.979 Å, c = 5.008 Å, as DFT relaxed it. It started from the Crystallography Open Database's entry 9012701, which PET-MAD relaxed first."], "structure_relaxed_by_PET_MAD": {"cell_angstrom": [[-7.958, 0.0, 0.0], [-3.979, -11.937, 0.0], [0.0, 0.0, 27.747]], "elements": ["Pb", "Pb", "Pb", "Pb", "Pb", "Pb", "O", "O", "O", "O", "O", "O", "O", "O", "O", "O", "O", "O", "Pb", "Pb", "Pb", "Pb", "Pb", "Pb", "Pb", "Pb", "Pb", "Pb", "Pb", "Pb", "O", "O", "O", "O", "O", "O", "O", "O", "O", "O", "O", "O", "Pb", "Pb", "Pb", "Pb", "Pb", "Pb", "Rh", "Rh", "Rh", "Rh", "Rh", "Rh", "Rh", "Rh", "Rh", "Rh", "Rh", "Rh", "Rh", "Rh", "Rh", "Rh", "Rh", "Rh", "Rh", "Rh", "Rh", "Rh", "Rh", "Rh", "Rh", "Rh", "Rh", "Rh", "Rh", "Rh", "Rh", "Rh", "Rh", "Rh", "Rh", "Rh", "Rh", "Rh", "Rh", "Rh", "Rh", "Rh", "Rh", "Rh", "Rh", "Rh", "Rh", "Rh", "Rh", "Rh", "Rh", "Rh", "Rh", "Rh", "Rh", "Rh", "Rh", "Rh", "Rh", "Rh"], "positions_angstrom": [[-7.959, -5.967, 5.5], [-7.959, -1.988, 5.5], [-3.98, -5.967, 5.5], [-3.98, -1.988, 5.5], [-7.959, -9.946, 5.5], [-3.98, -9.946, 5.5], [-7.96, -7.955, 6.695], [-7.96, -3.976, 6.695], [-3.981, -7.955, 6.695], [-3.981, -3.976, 6.695], [-7.96, -11.934, 6.695], [-3.981, -11.934, 6.695], [-5.97, -5.967, 6.697], [-5.97, -1.988, 6.697], [-1.992, -5.967, 6.697], [-1.992, -1.988, 6.697], [-5.97, -9.946, 6.697], [-9.949, -9.946, 6.697], [-5.968, -7.958, 7.889], [-5.968, -3.979, 7.889], [-9.947, -7.958, 7.889], [-1.99, -3.979, 7.889], [-1.99, 0.0, 7.889], [-5.968, 0.0, 7.889], [-7.921, -5.97, 10.863], [-7.937, -1.982, 10.887], [-3.996, -5.971, 10.867], [-3.98, -1.964, 10.889], [-7.937, -9.964, 10.887], [-3.98, -9.983, 10.889], [-7.934, -7.959, 12.041], [-7.935, -3.986, 12.045], [-3.985, -7.965, 12.06], [-3.984, -3.979, 12.064], [-7.95, -11.932, 12.116], [-3.971, -11.949, 12.114], [-5.952, -5.971, 12.105], [-5.956, -1.974, 12.088], [-1.988, -5.972, 12.027], [-1.985, -1.973, 12.064], [-5.956, -9.973, 12.09], [-9.943, -9.974, 12.068], [-5.951, -7.97, 13.254], [-5.95, -3.972, 13.259], [-9.944, -7.946, 13.203], [-1.986, -3.996, 13.206], [-1.98, -0.023, 13.275], [-5.959, 0.015, 13.277], [-14.931, -3.569, 15.752], [-9.608, -3.553, 15.774], [-16.238, -5.949, 15.775], [-12.256, -3.579, 15.748], [-10.938, -5.949, 15.758], [-9.604, -8.347, 15.774], [-13.584, -5.951, 15.754], [-12.254, -8.344, 15.75], [-10.944, -10.721, 15.746], [-14.934, -8.345, 15.751], [-13.586, -10.711, 15.747], [-8.278, -1.18, 15.77], [-16.238, -10.727, 15.765], [-10.947, -1.182, 15.747], [-13.584, -1.19, 15.745], [-14.917, -2.001, 17.911], [-9.611, -2.001, 17.911], [-8.282, -4.384, 17.918], [-12.263, -2.001, 17.9], [-10.944, -4.39, 17.918], [-9.611, -6.765, 17.919], [-13.588, -4.39, 17.911], [-12.264, -6.78, 17.905], [-10.943, -9.167, 17.912], [-14.916, -6.772, 17.915], [-13.587, -9.171, 17.911], [-12.263, -11.553, 17.913], [-16.24, -9.157, 17.904], [-14.919, -11.55, 17.912], [-17.569, -11.545, 17.908], [-6.959, -0.432, 20.06], [-9.612, -0.432, 20.06], [-8.285, -2.819, 20.06], [-12.264, -0.432, 20.06], [-10.938, -2.819, 20.06], [-9.612, -5.207, 20.06], [-13.59, -2.819, 20.06], [-12.264, -5.207, 20.06], [-10.938, -7.594, 20.06], [-14.917, -5.207, 20.06], [-13.59, -7.594, 20.06], [-12.264, -9.981, 20.06], [-16.243, -7.594, 20.06], [-14.917, -9.981, 20.06], [-17.569, -9.981, 20.06], [-14.917, -3.615, 22.247], [-9.612, -3.615, 22.247], [-16.243, -6.002, 22.247], [-12.264, -3.615, 22.247], [-10.938, -6.002, 22.247], [-9.612, -8.39, 22.247], [-13.59, -6.002, 22.247], [-12.264, -8.39, 22.247], [-10.938, -10.777, 22.247], [-14.917, -8.39, 22.247], [-13.59, -10.777, 22.247], [-8.285, -1.228, 22.247], [-16.243, -10.777, 22.247], [-10.938, -1.228, 22.247], [-13.59, -1.228, 22.247]]}, "structure_relaxed_by_DFT": {"cell_angstrom": [[-7.958, 0.0, 0.0], [-3.979, -11.937, 0.0], [0.0, 0.0, 27.747]], "elements": ["Pb", "Pb", "Pb", "Pb", "Pb", "Pb", "O", "O", "O", "O", "O", "O", "O", "O", "O", "O", "O", "O", "Pb", "Pb", "Pb", "Pb", "Pb", "Pb", "Pb", "Pb", "Pb", "Pb", "Pb", "Pb", "O", "O", "O", "O", "O", "O", "O", "O", "O", "O", "O", "O", "Pb", "Pb", "Pb", "Pb", "Pb", "Pb", "Rh", "Rh", "Rh", "Rh", "Rh", "Rh", "Rh", "Rh", "Rh", "Rh", "Rh", "Rh", "Rh", "Rh", "Rh", "Rh", "Rh", "Rh", "Rh", "Rh", "Rh", "Rh", "Rh", "Rh", "Rh", "Rh", "Rh", "Rh", "Rh", "Rh", "Rh", "Rh", "Rh", "Rh", "Rh", "Rh", "Rh", "Rh", "Rh", "Rh", "Rh", "Rh", "Rh", "Rh", "Rh", "Rh", "Rh", "Rh", "Rh", "Rh", "Rh", "Rh", "Rh", "Rh", "Rh", "Rh", "Rh", "Rh", "Rh", "Rh"], "positions_angstrom": [[-7.959, -5.967, 5.5], [-7.959, -1.988, 5.5], [-3.98, -5.967, 5.5], [-3.98, -1.988, 5.5], [-7.959, -9.946, 5.5], [-3.98, -9.946, 5.5], [-7.96, -7.955, 6.695], [-7.96, -3.976, 6.695], [-3.981, -7.955, 6.695], [-3.981, -3.976, 6.695], [-7.96, -11.934, 6.695], [-3.981, -11.934, 6.695], [-5.97, -5.967, 6.697], [-5.97, -1.988, 6.697], [-1.992, -5.967, 6.697], [-1.992, -1.988, 6.697], [-5.97, -9.946, 6.697], [-9.949, -9.946, 6.697], [-5.968, -7.958, 7.889], [-5.968, -3.979, 7.889], [-9.947, -7.958, 7.889], [-1.99, -3.979, 7.889], [-1.99, 0.0, 7.889], [-5.968, 0.0, 7.889], [-7.918, -5.968, 10.838], [-7.935, -1.97, 10.855], [-3.997, -5.966, 10.851], [-3.983, -1.952, 10.864], [-7.935, -9.967, 10.858], [-3.984, -9.983, 10.863], [-7.942, -7.959, 12.006], [-7.942, -3.977, 12.005], [-3.976, -7.964, 12.038], [-3.975, -3.971, 12.041], [-7.95, -11.927, 12.094], [-3.973, -11.944, 12.092], [-5.953, -5.967, 12.087], [-5.957, -1.971, 12.054], [-1.984, -5.967, 12.015], [-1.982, -1.962, 12.03], [-5.956, -9.965, 12.057], [-9.942, -9.973, 12.034], [-5.946, -7.975, 13.252], [-5.947, -3.96, 13.254], [-9.936, -7.954, 13.178], [-1.976, -3.978, 13.18], [-1.981, -0.019, 13.279], [-5.963, 0.021, 13.278], [-14.926, -3.569, 15.722], [-9.618, -3.564, 15.732], [-16.245, -5.954, 15.747], [-12.262, -3.576, 15.718], [-10.943, -5.956, 15.729], [-9.616, -8.338, 15.732], [-13.59, -5.956, 15.716], [-12.262, -8.337, 15.714], [-10.942, -10.719, 15.716], [-14.931, -8.343, 15.718], [-13.592, -10.717, 15.713], [-8.285, -1.188, 15.732], [-16.242, -10.724, 15.736], [-10.946, -1.191, 15.712], [-13.591, -1.187, 15.715], [-14.923, -1.999, 17.877], [-9.609, -2.008, 17.881], [-8.279, -4.381, 17.876], [-12.263, -1.987, 17.862], [-10.951, -4.393, 17.887], [-9.612, -6.766, 17.897], [-13.586, -4.399, 17.886], [-12.264, -6.77, 17.886], [-10.951, -9.169, 17.873], [-14.92, -6.768, 17.891], [-13.584, -9.183, 17.873], [-12.261, -11.551, 17.885], [-16.237, -9.149, 17.859], [-14.923, -11.552, 17.888], [-17.568, -11.546, 17.89], [-6.957, -0.432, 20.024], [-9.61, -0.432, 20.024], [-8.283, -2.82, 20.024], [-12.262, -0.432, 20.024], [-10.936, -2.82, 20.024], [-9.61, -5.207, 20.024], [-13.588, -2.82, 20.024], [-12.262, -5.207, 20.024], [-10.936, -7.594, 20.024], [-14.915, -5.207, 20.024], [-13.588, -7.594, 20.024], [-12.262, -9.982, 20.024], [-16.241, -7.594, 20.024], [-14.915, -9.982, 20.024], [-17.567, -9.982, 20.024], [-14.915, -3.615, 22.211], [-9.61, -3.615, 22.211], [-16.241, -6.003, 22.211], [-12.262, -3.615, 22.211], [-10.936, -6.003, 22.211], [-9.61, -8.39, 22.211], [-13.588, -6.003, 22.211], [-12.262, -8.39, 22.211], [-10.936, -10.777, 22.211], [-14.915, -8.39, 22.211], [-13.588, -10.777, 22.211], [-8.283, -1.228, 22.211], [-16.241, -10.777, 22.211], [-10.936, -1.228, 22.211], [-13.588, -1.228, 22.211]]}, "notes_on_the_results": {"warnings": ["The ceramic's top, from which the height is taken, is at its highest Pb, and 0.35 Å above the bare face's. Of the atoms in its outer 1 Å, 6 of 6 Pb have risen by 0.25 to 0.35 Å and 12 of 12 O have risen by 0.27 to 0.36 Å.", "The ceramic itself would cleave for less than the work of adhesion, at 0.38 J/m²."]}, "run_times": ["search of a film's placings with PET-MAD (108 atoms): 51 s on 16 vCPUs (AMD EPYC).", "r²SCAN+rVV10 relaxation of a slab, 5 runs (48 to 108 atoms): 38 to 241 s each on 16 vCPUs (AMD EPYC).", "r²SCAN+rVV10 levels of a slab (108 atoms): 71 s on 16 vCPUs (AMD EPYC)."]}